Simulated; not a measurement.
{"formula": "Ba5InGe2", "space_group": "I4/mcm", "property": "plasma frequency and Fermi velocity", "method": {"name": "r²SCAN", "program": "The DFT code and BoltzTraP2 26.3.1", "known_error": "In our tests on 28 metals, its plasma frequencies missed the measured ones by 13% in the median and were mostly too high, most of all in the magnets Fe and FeSn, at 1.7 and 2.6 times the measured."}, "notes": ["BoltzTraP2 interpolated the bands from 288 irreducible k-points. The sums over the Fermi surface are at 300 K, without spin–orbit coupling. The plasma frequency is Drude's, unscreened. All electrons are taken to have one mean free path λ, which isn't calculated. Correlations that make electrons heavier are left out.", "These are the figures of the magnetic order that is given, and can change much with that order."], "caution": "The crystal's structure or ground state is in some doubt; see the notes after the results.", "structure": {"cell": {"a": 8.718, "c": 17.383}, "sites": [["Ba", "4c", 0, 0, 0], ["Ba", "16l", 0.1758, 0.6758, 0.1346], ["In", "4a", 0, 0, 0.25], ["Ge", "8h", 0.3931, 0.8931, 0]], "relaxed_in": "r²SCAN", "starting_structure": "a calculated one from the Alexandria database"}, "values": {"plasma_frequency_eV": 1.25, "rms_fermi_velocity_1e5_m_per_s": 2.41, "resistivity_times_mean_free_path_1e-16_ohm_m2": 86.4, "lowest_plasma_frequency_eV": 0.93, "highest_plasma_frequency_eV": 1.38, "resistivity_times_mean_free_path_along_best_axis_1e-16_ohm_m2": 74.3, "resistivity_times_mean_free_path_along_worst_axis_1e-16_ohm_m2": 128, "spin_polarisation_of_current_percent": -8}, "ground_state": {"method": "r²SCAN", "program": "dft", "energy_above_hull_meV_per_atom": 32, "magnetic_order": "ferromagnetic"}, "notes_on_the_results": {"notes": ["The plasma frequency is 1.38 eV in the ab plane and 0.93 along c, with a root mean square of 1.25.", "The resistivity times λ is 74.3 × 10⁻¹⁶ Ω m² in the ab plane and 128 along c, with a harmonic mean of 86.4.", "The mean plasma frequency is 0.85 eV for the majority spin and 0.92 eV for the minority spin, which add in squares. In these sums the two spins have 0.08 and 0.35 states per eV and atom, with root-mean-square velocities of 3.83 and 1.96 × 10⁵ m/s. With one relaxation time, the current's spin polarisation is 8%, in favour of the minority spin.", "The remaining notes are on the crystal's structure and ground state.", "DFT often gives a metal weak moments that the real one lacks, so this one's may not be real."]}, "run_times": {"this_property": ["r²SCAN single point with band energies, 7 runs (16 atoms, 128 k-points, spin-polarised): from 31 s (bands at 20 k-points) to 2.4 min (bands at 320 k-points) on 16 vCPUs (AMD EPYC), summing to 11 min.", "BoltzTraP2, band interpolation and Boltzmann transport, 4 runs (16 atoms): from 3 s (15 bands, 20 irreducible k-points) to 5 s (16 bands, 288 irreducible k-points) on 4 vCPUs (AMD EPYC), summing to 15 s.", "Together these used 2.9 vCPU-hours."]}}